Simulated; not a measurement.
{"formula": "SmZnSn", "space_group": "P6_3/mmc", "property": "orbital make-up of the electronic states", "method": {"name": "r²SCAN, with Löwdin's projections of the states", "program": "our DFT code", "known_error": "In our tests on 61 crystals, our DFT code and VASP agreed within 0.05 eV on a centre and 1 point on a share nine times in ten, but another choice of orbitals often changes a share by 10 to 60% of itself, and typically moves a centre by 0.1 eV, or by 0.3 for an early metal's d and 0.7 for a metal's p."}, "notes": ["Our DFT code projects the states on free atoms' orbitals, made orthogonal by Löwdin's method, and our own script averages over energy, so counts and shares are approximate.", "A shell's centre is the mean energy of the middle 80% of its filled states, over all its element's atoms, and its marks are the means around their 10% and 90% points. Its count includes its share of the bonds, so a formally empty shell has one too.", "In our tests against measurement (in arXiv:1505.05245 and arXiv:2007.11150), r²SCAN put the d states of Zn and Cd 1.6 to 3.2 eV too high.", "Energies are from the Fermi level, and states are counted down to −17 eV. A shell may have gaps between its marks, so its centre is a mean and needn't be a level. Weight in a distant band can pull a mark far out, and the centre too.", "Densities of states are of both spins, and are converged to about 5%, except beside narrow peaks and in dips. Those at the Fermi level are averaged over about 0.1 eV, so beside a steep edge they take in its tail.", "The rest of the states lies in shells that aren't named, such as most elements' outer s, or in no orbital, as between the atoms. Most metals' empty p shells aren't projected on, so their neighbours' counts and shares take in part of that weight.", "The d shell of Sm is wide enough to take in part of the neighbours' states, so its weight in the filled states and at the Fermi level can be too high.", "These states are calculated without spin–orbit coupling, which would split Sn 5p.", "The remaining notes are on the crystal's structure and ground state.", "Sm is calculated as trivalent, with its 4f electrons held in the core, so their moment and levels are left out. Its PAW file is pslibrary's, regenerated with an added f projector that was set by agreement with VASP.", "The ground state's values with spin–orbit coupling are our DFT code's without it, plus the changes that VASP finds in r²SCAN, since our DFT code can't add it with our PAW files that hold 4f electrons in the core."], "values": {"filled_shells": {"Sm 5d": {"electrons_per_atom": 2.4, "centre_eV": -2.36, "lower_mark_eV": -6.8, "upper_mark_eV": -0.8}, "Zn 3d": {"electrons_per_atom": 9.9, "centre_eV": -7.79, "lower_mark_eV": -8.1, "upper_mark_eV": -7.5}, "Sn 5s": {"electrons_per_atom": 1.4, "centre_eV": -7.88, "lower_mark_eV": -9.1, "upper_mark_eV": -4.4}, "Sn 5p": {"electrons_per_atom": 3.4, "centre_eV": -2.5, "lower_mark_eV": -5.4, "upper_mark_eV": -1.2}}, "states_at_the_fermi_level_per_eV_per_atom": 0.17, "mean_states_per_eV_per_atom_in_ranges_from_the_fermi_level": {"−1.5 to 0 eV": 0.4, "−0.3 to 0 eV": 0.13, "0 to 0.3 eV": 0.2, "0 to 1.5 eV": 0.36}, "shares_at_the_fermi_level_percent": {"Sm 5d": 65, "Sn 5p": 20, "Sn 5s": 1, "Zn 3d": 1, "the rest": 13}, "states_at_the_fermi_level_per_eV_per_atom_of_its_element": {"Sm 5d": 0.32, "Zn 3d": 0.005, "Sn 5s": 0.006, "Sn 5p": 0.099}}, "structure": {"cell": {"a": 4.498, "c": 16.429}, "sites": [["Sm", "2a", 0, 0, 0], ["Sm", "2b", 0, 0, 0.25], ["Zn", "4f", "1/3", "2/3", 0.159], ["Sn", "4f", "1/3", "2/3", 0.6157]], "relaxed_in": "r²SCAN", "starting_structure": "a calculated one from the Materials Project"}, "ground_state": {"method": "r²SCAN", "program": "our DFT code", "energy_above_hull_meV_per_atom": 0, "magnetic_order_without_4f_moments": "none"}, "notes_on_the_results": {"notes": ["Within 1.5 eV of the Fermi level the density of states, per eV and atom and averaged over about 0.1 eV, is highest (0.94) at the lower end of that range. Within 1.5 eV of the Fermi level it is lowest (0.10) at −0.35 eV."]}, "run_times": {"this_property": ["Our DFT code, r²SCAN single point with density of states (12 atoms, 243 k-points, 1,156-point k-mesh for the density of states): 18 s on 16 vCPUs (AMD EPYC)."]}}